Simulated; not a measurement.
{"formula": "C12H14N4NiO6", "space_group": "P-1", "property": "effective masses", "method": {"name": "r²SCAN+rVV10 without spin–orbit coupling or phonons, as the bare bands' conductivity masses, averaged over each edge's carriers at 300 K", "program": "The DFT code and BoltzTraP2 26.3.1"}, "notes": ["A carrier's mass is the harmonic mean over directions.", "The distance to the next band is the least at one k-point, among the states within 0.1 eV of the edge.", "A density-of-states mass is that of one band with both spins which would hold as many carriers.", "The moments are held in their order, which a real crystal may have lost at 300 K. Another order, even of nearly the same energy, can halve or double a heavy mass.", "Values are capped at 50 mₑ. A heavier mass is only rough, and the interpolation's noise can make it far too light.", "Coordinates of k are in the reciprocal axes of the conventional cell.", "The remaining notes are on the crystal's structure and ground state.", "Without a U, the gap in r²SCAN+rVV10 of a compound with moments on an open d shell can be several times too narrow.", "r²SCAN+rVV10 can choose the wrong magnetic order, or give one to a crystal that really has none."], "caution": "Some of these results are doubtful; see the notes after them.", "structure": {"cell": {"a": 5.043, "b": 6.29, "c": 11.991, "alpha": 105.03, "beta": 90.41, "gamma": 112.72}, "sites": [["Ni", "1a", 0, 0, 0], ["C", "2i", 0.0083, 0.1121, 0.786], ["C", "2i", 0.0504, 0.1119, 0.6718], ["C", "2i", 0.1485, 0.7532, 0.1408], ["C", "2i", 0.2203, 0.8446, 0.771], ["C", "2i", 0.2596, 0.8441, 0.6556], ["C", "2i", 0.393, 0.6897, 0.5836], ["O", "2i", 0.1744, 0.776, 0.0384], ["O", "2i", 0.2473, 0.6366, 0.1849], ["O", "2i", 0.3859, 0.2869, 0.0709], ["N", "2i", 0.0968, 0.9781, 0.835], ["N", "2i", 0.1748, 0.9791, 0.6066], ["H", "2i", 0.0252, 0.7827, 0.3685], ["H", "2i", 0.2936, 0.7394, 0.8121], ["H", "2i", 0.2248, 0.5255, 0.5269], ["H", "2i", 0.3634, 0.44, 0.104], ["H", "2i", 0.5335, 0.784, 0.5277], ["H", "2i", 0.4854, 0.365, 0.3621], ["H", "2i", 0.5528, 0.3036, 0.027]], "relaxed_in": "r²SCAN+rVV10", "starting_structure": "a measured one from the Crystallography Open Database"}, "values": {"electron_mass_mₑ": 1.8, "electron_masses_by_direction_mₑ": {"at 27° from a": 0.97, "at 17° from [101]": 2.3, "at 19° from the normal to the ac plane": 4.4}, "electron_density_of_states_mass_mₑ": 1.5, "effective_density_of_conduction_states_at_300_K_per_cm3": 4.8e+19, "conduction_bottom_at": "zone-boundary point k = (0.5, −0.5, 0)", "distance_to_the_next_conduction_band_of_its_spin_eV": 0.12, "distance_to_the_conduction_bottom_of_the_other_spin_eV": 0.02, "hole_mass_mₑ": 16, "hole_masses_by_direction_mₑ": {"at 13° from [01−1]": 9.8, "at 19° from [1−1−1]": 13, "at 11° from the normal to the bc plane": "over 50"}, "hole_density_of_states_mass_mₑ": 8.7, "effective_density_of_valence_states_at_300_K_per_cm3": 6.4e+20, "valence_top_at": "near k = (−0.13, 0.05, 0.17)", "distance_to_the_next_valence_band_of_its_spin_eV": 0.26, "distance_to_the_valence_top_of_the_other_spin_eV": 0.39}, "ground_state": {"method": "r²SCAN+rVV10", "program": "dft", "energy_above_hull_meV_per_atom": 168, "magnetic_order": "ferromagnetic", "kind_of_order_is_decided_in_this_method": false}, "notes_on_the_results": {"notes": ["Holes, whose edge lies at a point near k = (−0.13, 0.05, 0.17): 9.83 mₑ at 13° from [01−1], 12.8 at 19° from [1−1−1] and 95 at 11° from the normal to the bc plane, with a harmonic mean of 15.7. Their density-of-states mass, that of one band with both spins which would hold as many carriers as all their valleys do, is 8.70 mₑ. At the edge's own wavevector, the next band of its spin lies 0.39 eV lower. Among the states within 0.1 eV of the edge, that vertical distance falls to about 0.26 eV. The other spin's edge lies about 0.39 eV lower.", "The gap of these bands, 1.86 eV, is well under HSE06's, 3.43, but HSE06 can overstate the gaps of such compounds, so either may be the nearer.", "The remaining notes are on the crystal's structure and ground state.", "Its volume ends 8% smaller than in the measured structure from which it began. The calculation leaves out thermal and zero-point expansion.", "The magnetic order is undecided, since the lowest states are too close to rank with confidence."], "on_the_method": {"known_error": "We have no test on magnets or on crystals of molecules or on bands as narrow as its holes', whose masses depend strongly on the functional, and whose real carriers often hop as small polarons."}}, "run_times": {"this_property": ["r²SCAN+rVV10 single point with band energies, 6 runs (37 atoms, 144 k-points, spin-polarised): from 31 s (bands at 1 k-point) to 54 s (bands at 320 k-points) on 16 vCPUs (AMD EPYC), summing to 4.0 min.", "BoltzTraP2, band interpolation and Boltzmann transport (37 atoms, 7 bands, 609 irreducible k-points): 8 s on 4 vCPUs (Intel Xeon).", "Together these used 64 vCPU-minutes."]}}